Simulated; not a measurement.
{"formula": "Ba8In8O19", "space_group": "Cm", "property": "point defect", "of": {"defect": "Cl on O's site", "site": ["O", "4b", 0.2832, 0.39, 0.2181]}, "method": {"name": "HSE06 supercell at one k-point, with the atoms held where r²SCAN left them after a search in PBEsol, and corrected for its size", "program": "VASP 6.6.1, with our DFT code for the band gap and the permittivities, and pydefect 0.10.1 for the correction"}, "notes": ["Only the nearest neighbours are listed, so longer bonds may be left out.", "The remaining notes are on the crystal's structure and ground state.", "The gap of an oxide of Zn, Cd, In or tetravalent Sn in r²SCAN is often half the real one."], "caution": "Some of these results are doubtful; see the notes after them.", "structure": {"cell": {"a": 8.632, "b": 16.593, "c": 8.498, "beta": 91.66}, "sites": [["Ba", "4b", 0, 0.1372, 0], ["Ba", "4b", -0.0008, 0.36, 0.5024], ["Ba", "4b", 0.0183, 0.3614, 0.9884], ["Ba", "4b", 0.0235, 0.1454, 0.4871], ["In", "2a", 0.2398, 0, 0.7801], ["In", "2a", 0.3007, 0, 0.2261], ["In", "2a", 0.7503, 0, 0.3308], ["In", "2a", 0.8013, 0, 0.6852], ["In", "4b", 0.2585, 0.2526, 0.2419], ["In", "4b", 0.2576, 0.2527, 0.7441], ["O", "2a", 0.0053, 0, 0.8278], ["O", "2a", 0.365, 0, 0.9926], ["O", "2a", 0.5077, 0, 0.3554], ["O", "4b", 0.0074, 0.2412, 0.7469], ["O", "4b", 0.008, 0.2595, 0.2471], ["O", "4b", 0.2162, 0.1133, 0.2605], ["O", "4b", 0.2198, 0.3883, 0.7602], ["O", "4b", 0.2604, 0.2583, 0.4926], ["O", "4b", 0.2619, 0.243, 0.9933], ["O", "4b", 0.275, 0.1144, 0.702], ["O", "4b", 0.2832, 0.39, 0.2181]], "relaxed_in": "r²SCAN", "starting_structure": "a calculated one from the Materials Project"}, "values": {"host_band_gap_eV": 2.51, "stable_charges": null, "transition_levels": [{"charges": "+1/-1", "above_valence_band_eV": null, "below_conduction_band_eV": null}]}, "ground_state": {"method": "r²SCAN", "program": "our DFT code", "energy_above_hull_meV_per_atom": 15, "magnetic_order": "none"}, "notes_on_the_results": {"notes": ["Charges from +1 to −1 were calculated, in a supercell of 105 atoms whose images lie 12.3 Å apart. There, at one mean-value k-point, away from Γ, VASP relaxed 13 defect structures with PBEsol, and then, with r²SCAN, the best at each charge that the defect held. A relaxation stops, often at its first step in the second functional, once it is predicted to gain under 4 meV more in the first or 8 meV in the second, and that gain is counted. One that runs out of steps may have up to 50 meV left. The size correction (after Kumagai and Oba) uses a static permittivity of 13.6 to 19.7 by axis. Of three sites it is on the one that is lowest at a charge of +1, by 0.40 and 1.42 eV in PBEsol. Its other charges were started only there, and on another site its levels may differ. Of the eleven sites that O has, only three were calculated.", "VASP then ran HSE06 on two of the defect's structures and on the perfect cell, with the atoms held. Those are the states that were stable in r²SCAN or might become so, and the hybrid hasn't tested any other charge. The valence-band top is the perfect cell's highest level, moved by r²SCAN's step from its k-point to the true top, and the gap of 2.5 eV is HSE06's by our DFT code.", "As the Fermi level rises through the gap, the defect's charge seems to go from +1 to −1. (+1/−1) isn't settled: at a charge of 0, the search for a trapped electron found only one that has at most a quarter of its orbital on any one atom, and whose depth this method can't give. Such a carrier can still be a small polaron that one atom shares with its neighbours. By r²SCAN or r²SCAN+rVV10, with the self-interaction taken out, most that we examined had over two thirds of their orbital on seven atoms. Whatever that state's energy, the charges +1 and −1 cross 2.33 eV above the valence-band top and 0.18 eV below the conduction-band bottom, so the donor level is at least that deep. The charge of −1 may not be stable at all, since the state at a charge of 0 may lie lower.", "Counting from the valence-band top, the study from r²SCAN's energies, in the same gap, has (+1/−1) unsettled at 2.20 eV.", "At a charge of +1, it has 2 In at 2.49 to 2.86 Å and 1 Ba at 2.96 Å, where O had 2 In at 2.08 to 2.30 Å and 1 Ba at 2.71 Å, and lies 0.3 Å off the site. At a charge of −1, it has 2 In at 2.50 to 2.89 Å and 1 Ba at 3.03 Å, where O had 2 In at 2.08 to 2.30 Å and 1 Ba at 2.71 Å, and lies 0.4 Å off the site.", "HSE06 often makes so wide a gap too narrow, by a few tenths of an eV or, in the widest, by over 2 eV, so levels may lie further from one edge or both than is given, and one just inside the true gap may be missed."], "on_the_method": {"known_error": "Twenty donors' levels were 0.13 eV from measured ones on average, but the eight deeper than 0.1 eV were 0.3 off and the worst 1.2."}}, "run_times": {"this_property": ["Our DFT code, r²SCAN single point (35 atoms, 16 k-points): 36 s on 4 vCPUs (AMD EPYC).", "Our DFT code, HSE06 single point with band energies (35 atoms, 3×3×3 k-mesh, bands at 3 k-points): 5.3 min on 32 vCPUs (AMD EPYC).", "Our DFT code, r²SCAN single point with band energies (35 atoms, 32 k-points, bands at 4 k-points): 23 s on 16 vCPUs (AMD EPYC).", "Our DFT code, r²SCAN DFPT Γ-point phonons, permittivity and Born charges with their ground state (35 atoms, 32 k-points, further k-points of its own for the field's response): 4.5 min on 16 vCPUs (AMD EPYC).", "pydefect, finite-size charge corrections, 21 runs: 2 to 7 s each on 4 vCPUs (AMD EPYC), summing to 61 s.", "Its runs, timed or not, include those on the perfect crystal, and the semilocal search for the defect's structures."]}}